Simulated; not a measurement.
{"formula": "InAsSe", "space_group": "Pnma", "property": "point defect", "of": {"defect": "As vacancy"}, "method": {"name": "DD-RSH-CAM supercell at one k-point, with the atoms held where r²SCAN+rVV10 left them after a search in PBEsol, and corrected for its size", "program": "VASP 6.6.1, with our DFT code for the band gap and the permittivities, and pydefect 0.10.1 for the correction", "known_error": "This sort of defect wasn't checked systematically, but donors' levels deeper than 0.1 eV were 0.4 eV from measured ones on average, and anion vacancies' 0.2 eV."}, "notes": ["Charges from +3 to −1 were calculated, in a supercell of 48 atoms whose images lie 10.8 Å apart. There, at one mean-value k-point, away from Γ, VASP relaxed eleven defect structures with PBEsol, and then, with r²SCAN+rVV10, the best at each charge that the defect held. A relaxation stops, often at its first step in the second functional, once it is predicted to gain under 4 meV more in the first or 8 meV in the second, and that gain is counted. One that runs out of steps may have up to 50 meV left. The size correction (after Kumagai and Oba) uses a static permittivity taken as 11.1 to 13.9 by axis. In our DFT code's perturbation theory with r²SCAN a polar vibration is too near zero in frequency to fix the permittivity, and that vibration is taken as real and very soft.", "Only the nearest neighbours are listed, so longer bonds may be left out."], "caution": "Some of these results are doubtful; see the notes after them.", "structure": {"cell": {"a": 7.496, "b": 3.895, "c": 11.003}, "sites": [["In", "4c", 0.1605, 0.25, 0.0845], ["As", "4c", 0.0074, 0.25, 0.4242], ["Se", "4c", 0.0491, 0.25, 0.8461]], "relaxed_in": "r²SCAN+rVV10", "starting_structure": "a calculated one from the Alexandria database"}, "values": {"host_band_gap_eV": 1.33, "stable_charges": [0, -1], "transition_levels": [{"charges": "0/-1", "above_valence_band_eV": null, "below_conduction_band_eV": null}]}, "ground_state": {"method": "r²SCAN+rVV10", "program": "our DFT code", "energy_above_hull_meV_per_atom": 41, "magnetic_order": "none"}, "notes_on_the_results": {"notes": ["VASP then ran DD-RSH-CAM on two of the defect's structures and on the perfect cell, with the atoms held. Those are the states that were stable in r²SCAN or might become so, and the hybrid hasn't tested any other charge. The valence-band top is the perfect cell's highest level, moved by r²SCAN's step from its k-point to the true top, and the gap of 1.3 eV is DD-RSH-CAM's by our DFT code. DD-RSH-CAM's share of exact exchange falls from 100% at short range to 10% at long range, which is the inverse of the crystal's electronic permittivity, and is half way between at 0.4 Å.", "A carrier is widely spread in the hybrid. In so small a cell its exchange with itself and the size correction then make its level too deep, so that isn't settled. In our tests such acceptors came out 0.15 to 0.35 eV deeper than measured.", "As the Fermi level rises through the gap, the defect's charge goes from 0 to −1. (0/−1) isn't settled, and came out 0.41 eV above the valence-band top and 0.93 eV below the conduction-band bottom. No positive state was found to be stable in the gap.", "Counting from the valence-band top, the study from r²SCAN+rVV10's energies, in HSE06's gap of 1.2 eV, has (0/−1) shallow, about 0.051 eV from the valence-band top by a hydrogen-like model.", "At a charge of 0, with one unpaired electron and 51% of the atoms' spin on two As, one In atom nearby moves 1.0 Å towards the site, and then has 3 Se at 2.78 to 2.83 Å and 2 As at 2.85 to 2.89 Å. At a charge of −1, one In atom nearby moves 1.1 Å towards the site, and then has 2 As at 2.81 Å and 3 Se at 2.81 to 2.93 Å.", "At a charge of 0 a carrier has a wide orbital, which in so small a cell gains up to 0.18 eV too much by exchange with itself, so it may be bound that much less.", "The remaining notes are on the crystal's structure and ground state.", "At its size, the gap in r²SCAN+rVV10 is typically 20 to 40% too narrow, by our tests, and can be under half the real one."]}, "run_times": {"this_property": ["Our DFT code, r²SCAN DFPT permittivity and Born charges with their ground state (12 atoms, 72 k-points, 200-point k-mesh for the density and further k-points of its own for the field's response): 3.8 min on 16 vCPUs (AMD EPYC).", "Our DFT code, RPA@r²SCAN dielectric matrix at one q-point with its ground state (12 atoms, 2 k-points, 1,340 empty bands, 150 eV screening cutoff): 29 s on 16 vCPUs (Intel Xeon).", "Our DFT code, DD-RSH-CAM single point (12 atoms, 48 k-points): 88 s on 16 vCPUs (AMD EPYC).", "Our DFT code, DD-RSH-CAM's screened stand-in single point with band energies (12 atoms, 48 k-points, bands at 1 k-point): 85 s on 16 vCPUs (AMD EPYC).", "Our DFT code, r²SCAN single point, 2 runs (12 atoms): 6 s (30 k-points) and 15 s (120 k-points) on 4 vCPUs (AMD EPYC).", "Our DFT code, r²SCAN single point with band energies (12 atoms, 30 k-points, bands at 67 k-points): 8 s on 16 vCPUs (AMD EPYC).", "Our DFT code, r²SCAN single point with band energies, 4 runs (12 atoms): from 7 s (30 k-points, bands at 7 k-points) to 15 s (72 k-points, bands at 4 k-points) on 4 vCPUs, summing to 40 s.", "Our DFT code, HSE06 single point with band energies (12 atoms, 48 k-points, bands at 3 k-points): 1.7 min on 16 vCPUs (AMD EPYC).", "Our DFT code, r²SCAN DFPT Γ-point phonons, permittivity and Born charges with their ground state (12 atoms, 72 k-points, 200-point k-mesh for the density and further k-points of its own for the field's response): 7 s on one H100 GPU.", "pydefect, finite-size charge corrections, 11 runs: 2 to 3 s each on 4 vCPUs, summing to 25 s.", "Its runs, timed or not, include those on the perfect crystal, and the semilocal search for the defect's structures."]}}